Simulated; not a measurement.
{"formula": "NbPd12Ga3", "space_group": "P4/mmm", "property": "plasma frequency and Fermi velocity", "method": {"name": "r²SCAN", "program": "The DFT code and BoltzTraP2 26.3.1", "known_error": "In our tests on 28 metals, its plasma frequencies missed the measured ones by 13% in the median and were mostly too high, most of all in the magnets Fe and FeSn, at 1.7 and 2.6 times the measured."}, "notes": ["BoltzTraP2 interpolated the bands from 598 irreducible k-points. The sums over the Fermi surface are at 300 K, without spin–orbit coupling. The plasma frequency is Drude's, unscreened. All electrons are taken to have one mean free path λ, which isn't calculated. Correlations that make electrons heavier are left out."], "structure": {"cell": {"a": 3.909, "c": 15.53}, "sites": [["Nb", "1a", 0, 0, 0], ["Pd", "1c", 0.5, 0.5, 0], ["Pd", "1d", 0.5, 0.5, 0.5], ["Pd", "2h", 0.5, 0.5, 0.2496], ["Pd", "4i", 0, 0.5, 0.1242], ["Pd", "4i", 0, 0.5, 0.3756], ["Ga", "1b", 0, 0, 0.5], ["Ga", "2g", 0, 0, 0.2585]], "relaxed_in": "r²SCAN", "starting_structure": "a calculated one from the Alexandria database"}, "values": {"plasma_frequency_eV": 3.08, "rms_fermi_velocity_1e5_m_per_s": 3.13, "resistivity_times_mean_free_path_1e-16_ohm_m2": 18.4, "lowest_plasma_frequency_eV": 2.27, "highest_plasma_frequency_eV": 3.41, "resistivity_times_mean_free_path_along_best_axis_1e-16_ohm_m2": 16.1, "resistivity_times_mean_free_path_along_worst_axis_1e-16_ohm_m2": 26.2}, "ground_state": {"method": "r²SCAN", "program": "dft", "energy_above_hull_meV_per_atom": 28, "magnetic_order": "none"}, "notes_on_the_results": {"notes": ["The plasma frequency is 3.41 eV in the ab plane and 2.27 along c, with a root mean square of 3.08. On their own k-mesh, these sums have 0.55 states per eV and atom at the Fermi level.", "The resistivity times λ is 16.1 × 10⁻¹⁶ Ω m² in the ab plane and 26.2 along c, with a harmonic mean of 18.4."]}, "run_times": {"this_property": ["r²SCAN single point with band energies, 7 runs (16 atoms, 196 k-points): from 13 s (bands at 225 k-points) to 88 s (bands at 320 k-points) on 16 vCPUs, summing to 4.2 min.", "BoltzTraP2, band interpolation and Boltzmann transport, 4 runs (16 atoms): from 3 s (11 bands, 44 irreducible k-points) to 7 s (12 bands, 598 irreducible k-points) on 4 vCPUs (Intel Xeon), summing to 17 s.", "Together these used 68 vCPU-minutes."]}}